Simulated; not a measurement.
{"formula": "ScZr2Co3", "space_group": "P4/mmm", "property": "magnetic ground state among collinear orders", "method": {"name": "r²SCAN", "program": "dft", "known_error": "On metals of V to Ni other than oxides and halides in our tests, it told rightly whether a magnet has a net moment or is an antiferromagnet in 82 of 96, made strong magnets' net moments 14% too large on average, and gave moments to 13 of 22 that have no magnetic order. Its competing phases and elements may have used any of our builds. Put on one zero, their energies agreed within 0.13 meV per atom in nine of ten, but about one magnetic run in fifty ended in another state."}, "notes": ["The moments are spins alone, and a site's is that within a sphere whose radius is about 0.4 of its atom's shortest bond.", "A label such as Co1 counts that element's sites, in the structure's order.", "The polarisation is averaged over about 0.1 eV.", "Moments that are too large can reverse the polarisation's sign, as they do in iron.", "r²SCAN puts the magnetic metals Cr, Fe and Co too low in energy beside many of their compounds, so one that has been made can seem unstable, most of all where that element is among its competing phases.", "In our tests r²SCAN made most magnetic metals' net moments too large, a few by over half. A weak moment can be several times too large, and even a large one may not be real."], "caution": "Some of these results are doubtful; see the notes after them.", "values": {"magnetic_order": "ferromagnetic", "kind_of_order_is_decided_in_this_method": true, "net_moment_μB_per_formula_unit": 2.23, "magnetisation_T": 0.27, "site_moments_μB": {"Sc": -0.29, "Zr": -0.27, "Co1": 1.43, "Co2": 1.36}, "spin_polarisation_at_fermi_level_percent": 54, "list_of_orders": [{"order": "parallel spins", "energy_meV_per_magnetic_atom": 0}, {"order": "spins opposed in none of the Co1–Co2 pairs at 3.14 Å, none of the Co1–Co1 pairs at 3.20 Å and all of the Co2–Co2 pairs at 3.29 Å", "energy_meV_per_magnetic_atom": 45}, {"order": "spins opposed in none of the Co1–Co2 pairs at 3.14 Å, 1/4 of the Co1–Co1 pairs at 3.20 Å and none of the Co2–Co2 pairs at 3.29 Å", "energy_meV_per_magnetic_atom": 47}, {"order": "spins opposed in all of the Co1–Co2 pairs at 3.14 Å, none of the Co1–Co1 pairs at 3.20 Å and none of the Co2–Co2 pairs at 3.29 Å", "energy_meV_per_magnetic_atom": 55}]}, "structure": {"cell": {"a": 3.193, "c": 9.576}, "sites": [["Sc", "1a", 0, 0, 0], ["Zr", "2g", 0, 0, 0.3305], ["Co", "1d", 0.5, 0.5, 0.5], ["Co", "2h", 0.5, 0.5, 0.1721]], "relaxed_in": "r²SCAN", "starting_structure": "a calculated one from the Alexandria database"}, "ground_state": {"method": "r²SCAN", "program": "dft", "energy_above_hull_meV_per_atom": 6}, "notes_on_the_results": {"notes": ["By their coarse meshes of k-points, the list's energies can be several meV off.", "The crystal lies 6 meV per atom above another structure of this formula, one from Alexandria in space group P-3m1.", "The opposed moments on Sc and Zr are too small to count in the order's name, and over 0.5 μB they would make it ferrimagnetic.", "This is the lowest state found from 14 collinear starts. The list's distances and energies, per Co, are from rougher runs with fewer k-points, on the structure relaxed from parallel spins. With the two compared states relaxed and with the full k-points, the best other state of short period (spins opposed in all of the Co1–Co2 pairs at 3.14 Å, none of Co1–Co1 at 3.20 Å and none of Co2–Co2 at 3.29 Å) lies 50 meV per Co higher. An order that turns over less often, as with two layers up and two down, or unevenly, as with one spin in four, lies closer to parallel spins, at +44 meV per Co with the full k-points, but isn't counted as the best other state. At least one more order whose period is longer than the shortest in its direction lies closer too, and isn't counted either. The list leaves out further states, from +73 up."]}}